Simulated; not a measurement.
{"formula": "Rb2LiCuH4", "space_group": "Fddd", "property": "orbital make-up of the electronic states", "method": {"name": "r²SCAN, with Löwdin's projections of the states", "program": "our DFT code", "known_error": "In our tests on 61 crystals, our DFT code and VASP agreed within 0.05 eV on a centre and 1 point on a share nine times in ten, but another choice of orbitals often changes a share by 10 to 60% of itself, and typically moves a centre by 0.1 eV, or by 0.3 for an early metal's d and 0.7 for a metal's p."}, "notes": ["Our DFT code projects the states on free atoms' orbitals, made orthogonal by Löwdin's method, and our own script averages over energy, so counts and shares are approximate.", "A shell's centre is the mean energy of the middle 80% of its filled states, over all its element's atoms, and its marks are the means around their 10% and 90% points. Its count includes its share of the bonds, so a formally empty shell has one too.", "Energies are from the valence-band top, and states are counted down to −12 eV, or −17 for Rb 4p. A shell may have gaps between its marks, so its centre is a mean and needn't be a level. Weight in a distant band can pull a mark far out, and the centre too.", "The shares of the highest filled and the lowest empty state are means over any states that are degenerate with them. Those within 0.3 eV can differ, since a flatter band nearby can outweigh that state.", "These states are calculated without spin–orbit coupling, which would split Rb 4p.", "The remaining notes are on the crystal's structure and ground state.", "The gap in r²SCAN is typically 20 to 30% too narrow, by our tests."], "caution": "Some of these results are doubtful; see the notes after them.", "values": {"filled_shells": {"Rb 4p": {"electrons_per_atom": 6.0, "centre_eV": -11.62, "lower_mark_eV": -12.0, "upper_mark_eV": -11.4}, "Cu 3d": {"electrons_per_atom": 9.8, "centre_eV": -1.45, "lower_mark_eV": -3.2, "upper_mark_eV": -0.3}, "H 1s": {"electrons_per_atom": 1.5, "centre_eV": -2.72, "lower_mark_eV": -4.9, "upper_mark_eV": -0.3}}, "shares_within_0.3_eV_of_the_valence_band_top_percent": {"Cu 3d": 52, "H 1s": 40, "the rest": 9}, "shares_within_0.3_eV_of_the_conduction_band_bottom_percent": {"H 1s": 3, "Cu 3d": 2, "the rest": 95}, "shares_of_the_highest_filled_state_percent": {"Cu 3d": 50, "H 1s": 44, "the rest": 6}, "shares_of_the_lowest_empty_state_percent": {"Cu 3d": 2, "H 1s": 1, "the rest": 97}}, "structure": {"origin_choice": 2, "cell": {"a": 4.706, "b": 11.464, "c": 20.906}, "sites": [["Rb", "16g", 0.125, 0.125, 0.2978], ["Li", "8a", 0.125, 0.125, 0.125], ["Cu", "8b", 0.125, 0.125, 0.625], ["H", "32h", 0.0933, 0.2924, 0.8325]], "relaxed_in": "r²SCAN", "starting_structure": "a calculated one from the Alexandria database"}, "ground_state": {"method": "r²SCAN", "program": "our DFT code", "energy_above_hull_meV_per_atom": 0, "magnetic_order": "none"}, "notes_on_the_results": {"notes": ["The highest energy at which Rb 4p holds most of the states is −11.34 eV, and the next band begins 5.90 eV above that.", "The rest of the states lies in shells that aren't named, such as most elements' outer s, or in no orbital, as between the atoms. At the conduction-band bottom it is so large that the named shells are a poor description. Most metals' empty p shells aren't projected on, so their neighbours' counts and shares take in part of that weight."]}, "run_times": {"this_property": ["Our DFT code, r²SCAN single point with density of states (16 atoms, 6×6×6 k-mesh, 13×13×13 k-mesh for the density of states): 67 s on 16 vCPUs (Intel Xeon)."]}}